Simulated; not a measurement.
{"series": "Wet etching by H₃PO₄, with 6 further water molecules: Si–OSi(OH)₃, with OH or F on the centre", "what_changes": "the number of F groups on the centre", "about": "These values are gathered from the members' own records, and the series may have further members that aren't given here. A pair of members is compared in the methods that have both. The methods disagree on it if two put it in opposite orders, each by more than any stated margin, and it's otherwise too close to tell if one is within that margin. Signs are counted likewise. A percentage is null where the mean size is within the margin. Agreement between methods doesn't show that they're right.", "quantities": [{"quantity": "the free-energy barrier at 25 °C, in kJ/mol, as the largest rise from the separate reactants, their complex or an intermediate", "methods_and_checks": ["Each cluster is a free molecule, whose name gives the bond that breaks after a dash, or as atoms 1 and 2 of its SMILES, and one step's rate isn't a film's etch rate. The functionals' values are def2-TZVPD single points by PySCF 2.15.1, in SMD water unless another continuum is named, on B3LYP-D4's structures, which a learned potential proposed, and with B3LYP-D4's vibrations. Any CCSD(T) is Psi4 1.11's DLPNO, with MP2's correction to the basis limit and ωB97M-V's solvation. The separate reactants are the cluster alone, and the etchant with its waters, each at 1 mol/L but for water, which is pure. Every method's barrier is along the path whose top is the lowest found by ωB97M-V, though it may start from a minimum beside that path, and every method's highest free energy is on that same path, which needn't be the lowest by the other methods. These calculations missed their check against measurements. ωB97M-V's barriers are 13 kJ/mol (17%) off on average for molecules in water, and order 49 of 53 clearly different pairs rightly, but its differences are about as far off as the measured ones are large. Against films' etch rates it's 27 kJ/mol (30%) off for Si, Ge and their compounds, and 44 (54%) too low for metals' oxides. It orders only 24 of 35 clear pairs of films rightly, and wrongly makes nitride faster than silica in dilute HF, and Ge slower than Si in H₂O₂."], "members": [{"member": "Si(OH)₃–OSi(OH)₃", "note": "Associative.", "ωB97M-V": 68.6, "PBE0-D3(BJ)": 66.0, "r²SCAN-D4": 62.8, "LC-ωPBE-D3(BJ)": 64.7, "ωB97M-V in C-PCM": 72.7}, {"member": "Si(OH)₂F–OSi(OH)₃", "note": "Associative.", "ωB97M-V": 57.4, "PBE0-D3(BJ)": 59.6, "r²SCAN-D4": 55.4, "ωB97M-V in C-PCM": 69.0}, {"member": "SiF₃–OSi(OH)₃", "note": "Associative. Its record lists a doubt.", "ωB97M-V": 38.3, "PBE0-D3(BJ)": 42.7, "r²SCAN-D4": 33.5, "LC-ωPBE-D3(BJ)": 39.5, "ωB97M-V in C-PCM": 53.9}]}, {"quantity": "the path's highest free energy above the separate reactants at 25 °C, in kJ/mol", "methods_and_checks": ["Each cluster is a free molecule, whose name gives the bond that breaks after a dash, or as atoms 1 and 2 of its SMILES, and one step's rate isn't a film's etch rate. The functionals' values are def2-TZVPD single points by PySCF 2.15.1, in SMD water unless another continuum is named, on B3LYP-D4's structures, which a learned potential proposed, and with B3LYP-D4's vibrations. Any CCSD(T) is Psi4 1.11's DLPNO, with MP2's correction to the basis limit and ωB97M-V's solvation. The separate reactants are the cluster alone, and the etchant with its waters, each at 1 mol/L but for water, which is pure. Every method's barrier is along the path whose top is the lowest found by ωB97M-V, though it may start from a minimum beside that path, and every method's highest free energy is on that same path, which needn't be the lowest by the other methods. These calculations missed their check against measurements. ωB97M-V's barriers are 13 kJ/mol (17%) off on average for molecules in water, and order 49 of 53 clearly different pairs rightly, but its differences are about as far off as the measured ones are large. Against films' etch rates it's 27 kJ/mol (30%) off for Si, Ge and their compounds, and 44 (54%) too low for metals' oxides. It orders only 24 of 35 clear pairs of films rightly, and wrongly makes nitride faster than silica in dilute HF, and Ge slower than Si in H₂O₂."], "members": [{"member": "Si(OH)₃–OSi(OH)₃", "ωB97M-V": 68.6, "PBE0-D3(BJ)": 59.9, "r²SCAN-D4": 53.2, "LC-ωPBE-D3(BJ)": 64.7, "ωB97M-V in C-PCM": 72.7}, {"member": "Si(OH)₂F–OSi(OH)₃", "ωB97M-V": 57.4, "PBE0-D3(BJ)": 53.0, "r²SCAN-D4": 48.0, "ωB97M-V in C-PCM": 69.0}, {"member": "SiF₃–OSi(OH)₃", "ωB97M-V": 38.3, "PBE0-D3(BJ)": 42.7, "r²SCAN-D4": 33.5, "LC-ωPBE-D3(BJ)": 39.5, "ωB97M-V in C-PCM": 53.9}]}, {"quantity": "the free energy of the whole reaction with the neutral reagent, between separate molecules with no explicit water at 25 °C, in kJ/mol", "methods_and_checks": ["Each cluster is a free molecule, whose name gives the bond that breaks after a dash, or as atoms 1 and 2 of its SMILES, and one step's rate isn't a film's etch rate. The functionals' values are def2-TZVPD single points by PySCF 2.15.1, in SMD water unless another continuum is named, on B3LYP-D4's structures, which a learned potential proposed, and with B3LYP-D4's vibrations. Any CCSD(T) is Psi4 1.11's DLPNO, with MP2's correction to the basis limit and ωB97M-V's solvation. The separate reactants are the cluster alone, and the etchant with its waters, each at 1 mol/L but for water, which is pure.", "Against eight measured equilibria, ωB97M-V's net reactions are 28 kJ/mol (109%) too favourable for the four in which HF replaces a borate's OH, and 6 (47%) off on average for the rest."], "members": [{"member": "Si(OH)₃–OSi(OH)₃", "ωB97M-V": 7.5, "PBE0-D3(BJ)": 7.2, "r²SCAN-D4": 7.6, "LC-ωPBE-D3(BJ)": 7.4, "CCSD(T)": 7.5, "ωB97M-V in C-PCM": 6.6}, {"member": "Si(OH)₂F–OSi(OH)₃", "ωB97M-V": 15.3, "PBE0-D3(BJ)": 15.3, "r²SCAN-D4": 15.9, "LC-ωPBE-D3(BJ)": 15.0, "CCSD(T)": 15.6, "ωB97M-V in C-PCM": 17.3}, {"member": "SiF₃–OSi(OH)₃", "ωB97M-V": 23.7, "PBE0-D3(BJ)": 23.8, "r²SCAN-D4": 23.9, "LC-ωPBE-D3(BJ)": 24.0, "CCSD(T)": 24.0, "ωB97M-V in C-PCM": 25.8}], "agreement": {"margin": 4.0, "all methods": {"on_each_member's_sign": {"agree": 3, "disagree": 0}, "on_each_pair's_order": {"agree": 3, "disagree": 0}}, "PBE0-D3(BJ) against ωB97M-V": {"on_each_member's_sign": {"agree": 3, "disagree": 0}, "on_each_pair's_order": {"agree": 3, "disagree": 0}, "mean_difference": -0.0667, "mean_absolute_difference_as_percent_of_the_mean_size": 0.9, "mean_absolute_difference_in_changes_between_members_as_percent_of_their_mean_size": 2.5}, "r²SCAN-D4 against ωB97M-V": {"on_each_member's_sign": {"agree": 3, "disagree": 0}, "on_each_pair's_order": {"agree": 3, "disagree": 0}, "mean_difference": 0.3, "mean_absolute_difference_as_percent_of_the_mean_size": 1.9, "mean_absolute_difference_in_changes_between_members_as_percent_of_their_mean_size": 3.1}, "LC-ωPBE-D3(BJ) against ωB97M-V": {"on_each_member's_sign": {"agree": 3, "disagree": 0}, "on_each_pair's_order": {"agree": 3, "disagree": 0}, "mean_difference": -0.0333, "mean_absolute_difference_as_percent_of_the_mean_size": 1.5, "mean_absolute_difference_in_changes_between_members_as_percent_of_their_mean_size": 3.7}, "CCSD(T) against ωB97M-V": {"on_each_member's_sign": {"agree": 3, "disagree": 0}, "on_each_pair's_order": {"agree": 3, "disagree": 0}, "mean_difference": 0.2, "mean_absolute_difference_as_percent_of_the_mean_size": 1.3, "mean_absolute_difference_in_changes_between_members_as_percent_of_their_mean_size": 1.9}, "ωB97M-V in C-PCM against ωB97M-V": {"on_each_member's_sign": {"agree": 3, "disagree": 0}, "on_each_pair's_order": {"agree": 3, "disagree": 0}, "mean_difference": 1.07, "mean_absolute_difference_as_percent_of_the_mean_size": 10.8, "mean_absolute_difference_in_changes_between_members_as_percent_of_their_mean_size": 18.5}}}]}